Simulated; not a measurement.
{"formula": "Mg4Sb2O9", "space_group": "P-1", "property": "refractive index and optical absorption", "method": {"name": "r²SCAN by independent particles, moved to HSE06's gap, without excitons, local fields, phonons or spin–orbit coupling", "program": "dft", "known_error": "In our tests on 54 crystals with direct gaps over 1.2 eV, it missed the refractive index measured below the gap by 3% on average, while Abbe numbers were about a quarter too high, and absorption near the edge was often only half the measured."}, "notes": ["If p, d or f levels of Sb form a band edge, spin–orbit coupling mixes them, which can brighten a weak or forbidden transition, though not one that parity forbids, and can shrink the spread between polarisations.", "The remaining notes are on the crystal's structure and ground state.", "The gap in r²SCAN is typically 20 to 30% too narrow, by our tests."], "structure": {"cell": {"a": 5.179, "b": 5.568, "c": 11.711, "alpha": 98.15, "beta": 102.75, "gamma": 90.71}, "sites": [["Mg", "2i", 0.0365, 0.3438, 0.0966], ["Mg", "2i", 0.1178, 0.8306, 0.2298], ["Mg", "2i", 0.2753, 0.0156, 0.5792], ["Mg", "2i", 0.3863, 0.6708, 0.7673], ["Sb", "2i", 0.2143, 0.5306, 0.4267], ["Sb", "2i", 0.4427, 0.1502, 0.8937], ["O", "2i", 0.0749, 0.8485, 0.4037], ["O", "2i", 0.127, 0.9188, 0.8345], ["O", "2i", 0.139, 0.6353, 0.596], ["O", "2i", 0.2089, 0.6817, 0.0672], ["O", "2i", 0.2241, 0.4059, 0.8336], ["O", "2i", 0.2813, 0.477, 0.272], ["O", "2i", 0.3778, 0.1728, 0.058], ["O", "2i", 0.4362, 0.2712, 0.4974], ["O", "2i", 0.4843, 0.9827, 0.2634]], "relaxed_in": "r²SCAN", "starting_structure": "a calculated one from the Materials Project"}, "values": {"refractive_index_at_long_wavelengths": 1.8, "electronic_permittivity": 3.25, "refractive_index_at_589_nm": 1.83, "refractive_index_at_589_nm_by_polarisation": {"at 30° from b": 1.81, "nearly perpendicular to the bc plane": 1.84, "at 21° from c": 1.85}, "birefringence_at_long_wavelengths": 0.035, "birefringence_at_589_nm": 0.038, "abbe_number": 43, "onset_of_direct_absorption_at_1_per_μm_eV": 4.46, "onset_above_band_gap_eV": 0.24, "onset_of_direct_absorption_at_10_per_μm_eV": 5.8, "direct_absorption_at_589_nm_per_μm": 0, "efficiency_of_an_ideal_solar_cell_0.5_μm_thick_by_direct_absorption_percent": 0.0}, "ground_state": {"method": "r²SCAN", "program": "dft", "energy_above_hull_meV_per_atom": 15, "magnetic_order": "none"}, "notes_on_the_results": {"notes": ["Every transition is moved up by 1.08 eV, which makes the least direct gap 4.33 eV, as in HSE06. The band gap in HSE06 is 4.22 eV, and without phonons nothing is absorbed between the two.", "The transition across r²SCAN's least direct gap, at Γ, is forbidden or nearly so: its Kane energy 2|p|²/m is under 0.01 eV. The first transition at that point whose mean Kane energy is 1 eV or more lies 0.30 eV higher.", "Some polarisation reaches 1 per μm at 4.37 eV, and at 4.61 eV all of them do, a spread of 0.24 eV. The first polarisation lies at 43° from b and the last at 43° from a, 88° apart.", "Up to 11 eV, the mean ε₂, smoothed by 0.1 eV, has a peak of 1.7 at 7.2 eV.", "The onsets share the error of HSE06's gap. In our tests on crystals other than halides to which it gave 4 to 6 eV, HSE06 missed 14 measured band gaps by 0.4 eV on average, nearly always too narrow, and 28 edges of absorption by as much, either way.", "The remaining notes are on the crystal's structure and ground state.", "The crystal lies 15 meV per atom above another structure of this formula, one from Alexandria in space group P-3c1."]}, "run_times": {"this_property": ["HSE06 single point with band energies (30 atoms, 24 k-points, bands at 6 k-points): 72 s on 16 vCPUs (Intel Xeon).", "r²SCAN single point with independent-particle optics (30 atoms, 60 k-points, 30-point k-mesh for the optics, 201 bands, k·p interpolation between the k-points): 37 s on 16 vCPUs (AMD EPYC).", "r²SCAN single point with independent-particle optics (30 atoms, 60 k-points, 1 k-point for the optics, 44 empty bands): 15 s on 16 vCPUs (AMD EPYC).", "Together these used 33 vCPU-minutes."]}}